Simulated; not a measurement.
{"formula": "Ba3CdPu2O9", "space_group": "P321", "property": "magnetic ground state among collinear orders", "method": {"name": "r²SCAN+U (U = 1 eV on Pu)", "program": "dft", "known_error": "Our tests don't give its error for the magnetic order of a compound of Np or Pu, and it can choose the wrong order, or give one to a crystal that really has none."}, "notes": ["The moments are spins alone, and a site's is that within a sphere whose radius is about 0.4 of its atom's shortest bond.", "A label such as O2 counts that element's sites, in the structure's order.", "The values with spin–orbit coupling rest on a further run, with no atom moved and the spins started along c. All the others leave it out. A small change in an actinide's spin doesn't show that the coupling matters little.", "The moments on plutonium are the spins alone, without the orbital moment, which opposes the spin and is usually as large or larger. The real moments on plutonium, and their order, may be quite different, or they may vanish."], "caution": "Some of these results are doubtful; see the notes after them.", "structure": {"cell": {"a": 6.121, "c": 7.512}, "sites": [["Ba", "1a", 0, 0, 0], ["Ba", "2d", "1/3", "2/3", 0.3521], ["Cd", "1b", 0, 0, 0.5], ["Pu", "2d", "1/3", "2/3", 0.8345], ["O", "3e", 0.4495, 0, 0], ["O", "6g", 0.1315, 0.7832, 0.6761]], "relaxed_in": "r²SCAN+U (U = 1 eV on Pu)", "starting_structure": "a calculated one from the Alexandria database"}, "values": {"magnetic_order": "antiferromagnetic", "kind_of_order_is_decided_in_this_method": true, "net_moment_μB_per_formula_unit": 0.0, "site_moments_μB": {"Pu": [2.74, -2.74], "O2": [0.03, -0.03]}, "with_spin_orbit": {"sizes_of_spin_moments_μB": {"Pu": 2.55}}, "without_it_on_the_same_k_points": {"sizes_of_spin_moments_μB": {"Pu": 2.74}}}, "ground_state": {"method": "r²SCAN+U", "program": "dft", "energy_above_hull_meV_per_atom": 0}, "notes_on_the_results": {"notes": ["By their coarse meshes of k-points, the list's energies can be several meV off.", "The crystal's relaxation began in space group P-3m1 with 15 atoms in the primitive cell, and didn't keep that symmetry.", "Spins are opposed in all of the Pu–Pu pairs at 4.32 Å and in none at 6.12 Å. The spins form alternating (001) layers, 2.5 to 5.0 Å apart. The pairs that O bridges at over 140° are Pu–O–Pu at 4.32 Å (164°), all opposed.", "This is the lowest state found from nine collinear starts. The list's distances and energies, per Pu, are from rougher runs with fewer k-points, on the structure relaxed from parallel spins. With the full k-points, and relaxed only where that promised a gain, this state lies 15.0 meV per Pu below parallel spins. Relaxing this order promised next to no gain, so its structure is the one to which the parallel start relaxed. The list leaves out further states, from −4.9 up.", "The electrons with a U may settle in several states, and this is the lowest that a search found in this cell. The orbitals with a U have less symmetry than the starting structure, and the atoms were free to follow. An order of f orbitals can distort a crystal far more here than it really does. A run that starts from free atoms' orbitals, with high parallel spins, ends instead in another insulating state. That lies 9 meV per atom above the lowest state that a search of the orbitals finds, with both on a starting guess that a learned potential had relaxed and DFT hadn't."]}}